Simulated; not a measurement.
{"formula": "Hf5Sn4", "space_group": "P6_3/mcm", "property": "Raman spectrum", "method": {"name": "harmonic modes at Γ, from force constants by perturbation theory in r²SCAN", "program": "The DFT code, with our own scripts for the modes and their symmetries", "known_error": "In our tests on 8 metals, half of 23 measured Raman lines were met within 2.1%, but three were 13 to 15% off."}, "notes": ["The lines' areas aren't calculated.", "The k-points can move a metal's low modes far: in our tests a denser mesh raised one by half in one metal, and made a large imaginary one real in another.", "The values leave out spin–orbit coupling."], "caution": "Some of these results are doubtful; see the notes after them.", "values": {"lines_allowed_by_symmetry": 10, "strongest_line_cm-1": null, "strongest_line_percent_of_area": null, "strongest_line_efficiency_1e-9_per_cm_per_sr": null, "total_efficiency_1e-9_per_cm_per_sr": null, "lines": [{"frequency_cm-1": 72, "symmetry": "E2g", "kinetic_energy_and_motion": "Hf 82%, Sn 18%"}, {"frequency_cm-1": 74, "symmetry": "E1g", "kinetic_energy_and_motion": "Hf 63%, Sn 37%"}, {"frequency_cm-1": 98, "symmetry": "E2g", "kinetic_energy_and_motion": "Hf 86%"}, {"frequency_cm-1": 116, "symmetry": "E1g", "kinetic_energy_and_motion": "Hf 100%"}, {"frequency_cm-1": 117, "symmetry": "A1g", "kinetic_energy_and_motion": "Hf 57%, Sn 43%"}, {"frequency_cm-1": 125, "symmetry": "E2g", "kinetic_energy_and_motion": "Hf 85%, Sn 15%"}, {"frequency_cm-1": 152, "symmetry": "E2g", "kinetic_energy_and_motion": "Sn 85%, Hf 15%"}, {"frequency_cm-1": 155, "symmetry": "E1g", "kinetic_energy_and_motion": "Sn 62%, Hf 38%"}, {"frequency_cm-1": 178, "symmetry": "E2g", "kinetic_energy_and_motion": "Sn 68%, Hf 32%"}, {"frequency_cm-1": 186, "symmetry": "A1g", "kinetic_energy_and_motion": "Sn 57%, Hf 43%"}], "optical_modes_by_where_symmetry_allows_them": {"Raman": "2A1g + 3E1g + 5E2g", "infrared": "3A2u + 5E1u", "neither Raman nor infrared": "3A2g + B1g + 4B1u + 2B2g + 2B2u + 4E2u"}}, "structure": {"cell": {"a": 8.732, "c": 5.883}, "sites": [["Hf", "4d", "1/3", "2/3", 0], ["Hf", "6g", 0.2815, 0, 0.25], ["Sn", "2b", 0, 0, 0], ["Sn", "6g", 0.6127, 0, 0.25]], "relaxed_in": "r²SCAN", "starting_structure": "a calculated one from the Materials Project"}, "ground_state": {"method": "r²SCAN", "program": "dft", "energy_above_hull_meV_per_atom": 0, "magnetic_order": "none"}, "notes_on_the_results": {"notes": ["In r²SCAN the crystal has no gap, so any laser would be in resonance.", "A separate calculation of its harmonic spectrum, by frozen waves, found no imaginary mode at its own wavevectors.", "The remaining notes are on the crystal's structure and ground state.", "Learned potentials relaxed some other structures of this formula and put them higher, and DFT didn't calculate them, so one may still be lower."]}, "run_times": {"this_property": ["r²SCAN DFPT Γ-point phonons with their ground state (18 atoms, 324 k-points): 87 min on 16 vCPUs (AMD EPYC)."]}}